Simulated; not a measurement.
{"formula": "AgPO3", "space_group": "Pnma", "property": "electric field gradients and quadrupole couplings", "method": {"name": "r²SCAN", "program": "dft", "known_error": "In our tests on 74 crystals, 83 quadrupole couplings of various elements lay typically 10% from the measured ones, and within 25% four times in five, though small ones can be far off."}, "notes": ["The gradients are for atoms at rest. Vzz is the tensor's principal value of largest size. A coupling is the size of eQVzz/h, for the isotope's tabulated quadrupole moment Q (Stone, IAEA, INDC(NDS)-0833, 2021). A site's number counts its element's sites in the structure's order.", "The remaining notes are on the crystal's structure and ground state.", "r²SCAN puts Cu's and Ag's filled d levels too high, so such a compound's gap is typically 0.8 to 1.5 eV too narrow, and can close."], "caution": "The crystal's structure or ground state is in some doubt; see the notes after the results.", "values": {"sites": {"Ag": {"Vzz_1e21_V_per_m2": -16.3, "asymmetry": 0.39}, "P": {"Vzz_1e21_V_per_m2": -8.39, "asymmetry": 0.49}, "O1": {"Vzz_1e21_V_per_m2": 13.4, "asymmetry": 0.51, "Vzz_axis": "at 24° to its shortest bond (to P)", "isotope": "17O", "quadrupole_coupling_size_MHz": 8.27, "highest_NQR_line_MHz": 2.37}, "O2": {"Vzz_1e21_V_per_m2": 8.69, "asymmetry": 0.44, "Vzz_axis": "at 14° to its shortest bond (to P)", "isotope": "17O", "quadrupole_coupling_size_MHz": 5.38, "highest_NQR_line_MHz": 1.56}}}, "structure": {"cell": {"a": 4.459, "b": 11.452, "c": 5.431}, "sites": [["Ag", "4a", 0, 0, 0], ["P", "4c", 0.2673, 0.25, 0.0752], ["O", "4c", 0.421, 0.25, 0.3442], ["O", "8d", 0.3346, 0.1368, 0.9508]], "relaxed_in": "r²SCAN", "starting_structure": "a calculated one from the Alexandria database"}, "ground_state": {"method": "r²SCAN", "program": "dft", "energy_above_hull_meV_per_atom": 60, "magnetic_order": "none"}, "notes_on_the_results": {"notes": ["By Löwdin's projections, O1's p orbital along the axis of Vzz holds 1.48 electrons, and the two across it 1.81 each on average; O2's p orbital along the axis of Vzz holds 1.56 electrons, and the two across it 1.76 each on average. These counts move charge from anions to cations, so they compare only between sites with like neighbours, and to about 0.03 electron. In our tests such counts followed large changes of a gradient, but not always those of about 10%.", "The remaining notes are on the crystal's structure and ground state.", "The crystal's relaxation moved far from the starting structure.", "The crystal lies 60 meV per atom above another structure of this formula, a measured one (COD 2229539) in space group P2_1/c."]}, "run_times": {"this_property": ["r²SCAN single point with electric field gradients (20 atoms, 168 k-points): 22 s on 4 vCPUs (AMD EPYC).", "r²SCAN single point (20 atoms, 168 k-points): 26 s on 4 vCPUs (AMD EPYC).", "Together these used 3.2 vCPU-minutes."]}}